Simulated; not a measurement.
{"formula": "BaLa2ZnO5", "space_group": "I4/mcm", "property": "infrared spectrum", "method": {"name": "r²SCAN, from the harmonic vibrations at Γ and the Born charges", "program": "dft", "known_error": "In our tests of r²SCAN on 200 measured infrared and Raman lines of 41 crystals, half of the frequencies were within 1.6% and nine in ten within 7%, soft ones worst, but no intensity was compared with a measurement."}, "notes": ["By symmetry, the optical modes are 3A1g + 2B1g + 4B2g + 6Eg, seen in Raman spectra alone; 5A2u + 8Eu, seen in infrared spectra alone; and 2A1u + 3A2g + 3B1u + B2u, seen in neither.", "The lines are at their harmonic, transverse frequencies. Stability away from Γ wasn't calculated. Only some are described one by one, mostly the strongest. Intensities are areas, averaged over directions and for a mole of the formula as it's written. A relative one has the largest as 100, and is null where symmetry forbids the line. Brackets give the direction of the field that is absorbed. Only the main shares of the kinetic energy are given. A line with no motion named may still stretch bonds.", "The remaining notes are on the crystal's structure and ground state.", "The gap in r²SCAN is typically 20 to 30% too narrow, by our tests."], "caution": "Some of these results are doubtful; see the notes after them.", "structure": {"cell": {"a": 6.905, "c": 11.587}, "sites": [["Ba", "4a", 0, 0, 0.25], ["La", "8h", 0.1748, 0.6748, 0], ["Zn", "4b", 0, 0.5, 0.25], ["O", "4c", 0, 0, 0], ["O", "16l", 0.1453, 0.6453, 0.3661]], "relaxed_in": "r²SCAN", "starting_structure": "a measured one from the Crystallography Open Database"}, "values": {"infrared_active_lines": 13, "strongest_line_cm-1": 164, "its_intensity_km_per_mol": 1330, "total_intensity_km_per_mol": 7388, "highest_polar_longitudinal_frequency_cm-1": 626, "lines": [{"frequency_cm-1": 66, "symmetry": "Eg", "relative_intensity": null, "raman_active": true, "kinetic_energy": "Ba 73%, La 27%"}, {"frequency_cm-1": 133, "symmetry": "Eu (⊥ c)", "relative_intensity": 95, "raman_active": false, "kinetic_energy": "La 46%, Zn 30%, O 23%"}, {"frequency_cm-1": 164, "symmetry": "Eu (⊥ c)", "relative_intensity": 100, "raman_active": false, "kinetic_energy": "O 50%, La 49%", "motion": "stretches La–O"}, {"frequency_cm-1": 194, "symmetry": "A2u (∥ c)", "relative_intensity": 50, "raman_active": false, "kinetic_energy": "O 72%, La 22%", "motion": "stretches La–O"}, {"frequency_cm-1": 206, "symmetry": "Eu (⊥ c)", "relative_intensity": 89, "raman_active": false, "kinetic_energy": "O 50%, Zn 41%", "motion": "bends ZnO₄ groups"}, {"frequency_cm-1": 249, "symmetry": "A2u (∥ c)", "relative_intensity": 48, "raman_active": false, "kinetic_energy": "O 63%, Zn 36%"}, {"frequency_cm-1": 295, "symmetry": "Eu (⊥ c)", "relative_intensity": 25, "raman_active": false, "kinetic_energy": "O 95%", "motion": "stretches La–O"}, {"frequency_cm-1": 532, "symmetry": "A2u (∥ c)", "relative_intensity": 60, "raman_active": false, "kinetic_energy": "O 91%", "motion": "stretches Zn–O antisymmetrically"}, {"frequency_cm-1": 552, "symmetry": "Eu (⊥ c)", "relative_intensity": 55, "raman_active": false, "kinetic_energy": "O 97%", "motion": "stretches Zn–O antisymmetrically"}, {"frequency_cm-1": 622, "symmetry": "A1g", "relative_intensity": null, "raman_active": true, "kinetic_energy": "O 100%", "motion": "stretches Zn–O symmetrically"}], "all_absorbing_lines_cm-1": [93, 106, 133, 164, 187, 194, 206, 249, 278, 295, 367, 532, 552], "their_relative_intensities": [3, 21, 95, 100, 1, 50, 89, 48, 3, 25, 5, 60, 55]}, "ground_state": {"method": "r²SCAN", "program": "dft", "energy_above_hull_meV_per_atom": 0, "magnetic_order": "none"}, "notes_on_the_results": {"notes": ["The second strongest line, at 133 cm⁻¹, is 95% as strong as the strongest, so a small error could make them change places.", "The Born charges, as means over directions and each element's atoms, are 2.69 for Ba, 4.13 for La, 2.00 for Zn and −2.59 for O."]}, "run_times": {"this_property": ["r²SCAN DFPT Γ-point phonons, permittivity and Born charges with their ground state (18 atoms, 32 k-points, 64-point k-mesh for the field's response in a reduced basis): 2.4 min on 16 vCPUs (AMD EPYC)."]}}